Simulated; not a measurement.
{"formula": "MnCo5", "space_group": "Cmmm", "property": "magnetocrystalline anisotropy and orbital moments", "method": {"name": "r²SCAN with spin–orbit coupling, in the projected form, by second variation, summed by tetrahedra", "program": "dft", "known_error": "On 20 ferromagnetic metals in our tests, given their measured structures and orders, it had the measured easy direction for 16 and the anisotropy constant within a factor of two for 10, but another order can reverse its sign. r²SCAN has no unique form for spins that can tilt. On 60 random magnets with small cells, in the DFT code but with smearing, older PAW data and coarser k-meshes, the spin–orbit part in its multicollinear form, which we trust less, differed from the projected form's by a median of 21%, and had the other sign for 6. In the projected form, second variation came within 10% of self-consistent runs for 56 of the 58 of those that had both."}, "notes": ["The anisotropy field is 2K/M, the magnetic hardness is √(K/μ₀M²), and the bound on the energy product is for a coercivity as large as that field.", "The anisotropy is for 0 K, and includes the dipolar energy. We haven't tested the orbital moments against measurements.", "An element's sites are numbered as they come in the structure.", "The remaining notes are on the crystal's structure and ground state.", "r²SCAN puts the magnetic metals Cr, Fe and Co too low in energy beside many of their compounds, so one that has been made can seem unstable, most of all where that element is among its competing phases.", "r²SCAN can give a metal moments that are too large, or that the real one lacks, and can choose the wrong order."], "structure": {"cell": {"a": 3.591, "b": 10.524, "c": 3.594}, "sites": [["Mn", "2a", 0, 0, 0], ["Co", "2c", 0.5, 0, 0.5], ["Co", "4i", 0, 0.3265, 0], ["Co", "4j", 0, 0.1716, 0.5]], "relaxed_in": "r²SCAN", "starting_structure": "a calculated one from the Alexandria database"}, "values": {"anisotropy_constant_MJ_per_m3": 1.4, "anisotropy_energy_meV_per_magnetic_atom": 0.099, "easy_axis": "b", "direction_is_clear_of_the_k_point_error": true, "anisotropy_field_T": 1.6, "magnetic_hardness_parameter": 0.62, "bound_on_the_energy_product_kJ_per_m3": 907, "spin_magnetisation_T": 2.13, "orbital_moments_μB": {"spins along b": {"Mn": 0.019, "Co1": 0.073, "Co2": 0.081, "Co3": 0.086}, "spins along c": {"Mn": 0.016, "Co1": 0.082, "Co2": 0.077, "Co3": 0.078}}}, "ground_state": {"method": "r²SCAN", "program": "dft", "energy_above_hull_meV_per_atom": 76, "magnetic_order": "ferromagnetic"}, "notes_on_the_results": {"notes": ["Spin–orbit coupling is added to the collinear state by second variation. In r²SCAN the spin moments within atomic spheres are Mn 3.44, Co1 1.96, Co2 1.92, Co3 1.89 μB. The magnetic atoms are taken to be those of Mn, Co1, Co2 and Co3.", "The easiest direction is b. Spins along c cost 0.099 meV per magnetic atom more, and along a, the hardest, 0.100. The barrier between the first two is K = 1.40 MJ/m³, to within about 0.04 from the k-points and how they are summed.", "In meV per magnetic atom, the energy along c less that along b is made of +0.099 from spin–orbit coupling in second variation with smearing, +0.000 from removing the smearing and −0.001 from the dipolar fields between the atoms (without a sample's shape). Half the change in each element's spin–orbit energy is Mn +0.005, Co +0.093. That splits what two elements cause together equally between them, and would add up to the first part if second order were exact.", "Orbital moments are means over a site's atoms, projected on orthogonalised (Löwdin) atomic orbitals, in second variation, and positive where parallel to the atom's spin.", "The dipolar part is summed over the spin density of the run without spin–orbit coupling. It leaves out each atom's field on itself, taking an atom to be all the points that lie nearest to it.", "In its projected form, r²SCAN sees the spin density only along the direction that is being tested, so a tilt of the spins away from that direction has no exchange field.", "The finest k-mesh has 4,608 points. The directions' energies are summed on it by tetrahedra, which have no smearing but converge more slowly with the k-mesh. The density, the spin and orbital moments and the elements' shares have a Gaussian smearing of 0.1 eV. The PAW data and the cutoff, of 561 eV, are the defaults of the DFT code."]}, "run_times": {"this_property": ["r²SCAN single point (6 atoms, 576 k-points, spin-polarised): 44 s on 4 vCPUs (Intel Xeon).", "NumPy and SciPy, dipolar sum over the spin density: 6 s on 4 vCPUs (Intel Xeon).", "r²SCAN single point with force-theorem magnetic anisotropy, continued from the converged state (6 atoms, 576 k-points, 4,608-point k-mesh for the non-self-consistent bands, spin-polarised): 6.4 min on 4 vCPUs (Intel Xeon).", "Together these used 29 vCPU-minutes."]}}